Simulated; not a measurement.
{"material": "amorphous MgSiO₃ on monolayer WSe₂", "family": "amorphous insulators on monolayer channels", "design": {"channel": "WSe2", "host": "Mg", "guest": "Si", "share": 0.5, "nitrogen": 0}, "what": "band alignment of amorphous MgSiO₃ and monolayer WSe₂, as the mean of 16 stacks", "method": "A stack is periodic, with one perfect trigonal prismatic sheet of 12 formula units between the two faces of a film of the insulator. The film was melted and quenched alone by the learned potential PET-MAD, with every mass set to 25 u, and four hydrogens on each face, which extra anions balance (two H₂O in an oxide). Restraints kept it within 21 Å, the anions apart, and each hydrogen on an anion near its face. That potential, with D3's dispersion, laid the sheet on the film and set the stack's height. Then r²SCAN+rVV10 relaxed its atoms for up to about eight steps at Γ, and r²SCAN at one other k-point lined up the sheet and the film's middle by the potentials at their atoms. The insulator's edges are medians over 6 cells of the glass alone, which PET-MAD quenched and r²SCAN relaxed. They are from PBE0 with 1/ε∞ of exact exchange, in one snapshot of PET-MAD's zero-point and 300 K vibrations. The sheet is cut from the 2H crystal, as r²SCAN+rVV10 relaxes that. Its edges are the free sheet's in HSE06, each moved as spin–orbit coupling moves r²SCAN's. The code is our DFT code, but for the crystal, the spin–orbit shifts and the glass's ε∞, which are VASP's. The optical permittivity is from r²SCAN in VASP.", "check_against_measurements": {"summary": "This method failed its check, against 20 barriers for holes by photoemission on MoS₂ and WS₂ of one or more layers. A change of insulator was 1.31 eV off (root mean square), where 0.5 was allowed and predicting no change gives 1.28. The values were 1.0 eV off, and the worst, one each of TiO₂ and ZnO, 2.5 eV. Three changes of channel on silica were 0.95 eV off, against 0.57. Six conduction edges by internal photoemission were from 0.4 eV too low to 1.4 eV too high. These figures are from before hydrogen was tethered to the anions in the melt. The channel's gap, which the barrier for electrons subtracts, is unchecked, as are the density, the permittivity and the bonds.", "properties": {}}, "caveats": ["The barriers rest on the dipoles of the film's faces, which the potential and the assumed amount of hydrogen set, and the standard errors leave that out. The potential feels no long-range field, and nothing keeps a film unpolarised. So a stack's barriers are for the film's middle, between faces whose own can differ by 2 eV. An insulator that is grown on a sheet may meet it quite differently, and its screening of the sheet's gap isn't included.", "A stack has a gap if r²SCAN gives it over 0.3 eV at its one k-point. The others are averaged in, and the mean is unsound if they are the majority.", "By our own rule, a cell is partly crystallised if its cations' strongest Bragg peak is over half a perfect crystal's. Glassy ones have 0.15 to 0.4 of it, and some lie between.", "The hybrid's gaps of these glasses can miss those of real films by about 2 eV either way. Silica's is 9.9 eV against a measured 8.9 (Afanas'ev and Stesmans, 2000).", "The quick quench leaves defects in some films, such as molecules of water, or silicon with under four anions."], "against_photoemission": "This very pair wasn't compared. In the check's SiO₂ on multilayer WSe₂, the insulator's conduction edge over the channel's valence edge is 0.41 eV below one group's measured value. This design may miss by another amount.", "percent_of_stacks_with_a_gap": 100.0, "channel_gap_ev": 1.763, "values": {"electron_barrier_ev": 2.316, "hole_barrier_ev": 3.781, "insulator_gap_ev": 7.86, "density_g_cm3": 2.592, "optical_permittivity": 2.401}, "standard_errors_of_sampling": {"electron_barrier_ev": 0.102, "hole_barrier_ev": 0.113, "insulator_gap_ev": 0.071, "density_g_cm3": 0.024, "optical_permittivity": 0.014}, "standard_deviation_between_stacks_ev": 0.37, "with_the_glass_edges_from": {"r2scan": {"electron_barrier_ev": 1.303, "hole_barrier_ev": 1.522}, "hse06": {"electron_barrier_ev": 1.563, "hole_barrier_ev": 2.364}, "dielectric_dependent_pbe0_at_rest": {"electron_barrier_ev": 2.424, "hole_barrier_ev": 3.907}}, "partly_crystallised_but_counted_with_the_rest": {"stacks": "0 of 16", "cells_of_the_glass": "0 of 6"}, "estimate_for_four_sheets": {"how": "No such stack was calculated. Four free sheets' edges are placed by the potentials at their outermost sheet's atoms, in the monolayer's line-up. They are from a 6×6 k-mesh, which can widen the gap by about 0.1 eV.", "electron_barrier_ev": 2.432, "hole_barrier_ev": 3.838, "channel_gap_ev": 1.59}, "definitions": "The barrier for holes is the channel's valence edge less the insulator's, and that for electrons is the insulator's conduction edge less the channel's. By our own rule, the glass's valence edge passes over one filled level for every 20 anions, which in oxides usually puts it 0.2 to 0.7 eV under the highest, and with nitrogen can put it further. Its conduction edge passes over up to as many empty levels that are spread over fewer than ten atoms.", "run_times": ["r²SCAN and HSE06 on the channel in our DFT code, 2 runs (3 to 12 atoms): 24 to 45 s each on 16 vCPUs (AMD EPYC, Intel Xeon).", "melt, quench and vibrations of the glass with PET-MAD, 6 runs (120 atoms): 3,242 to 4,259 s each on 4 vCPUs (AMD EPYC).", "r²SCAN relaxation of the glass in our DFT code, 6 runs (120 atoms): 161 to 710 s each on 16 vCPUs (Intel Xeon).", "levels of the glass in our DFT code, once with HSE06 and twice with dielectric-dependent PBE0, 6 runs (120 atoms): 285 to 844 s each on 16 vCPUs (AMD EPYC, Intel Xeon).", "melt and quench of the film with PET-MAD, 16 runs (157 atoms): 1,236 to 3,500 s each on 4 vCPUs (AMD EPYC, Intel Xeon).", "relaxation of the sheet on the film with PET-MAD and D3, 16 runs (193 atoms): 312 to 792 s each on 4 vCPUs (AMD EPYC, Intel Xeon).", "r²SCAN+rVV10 relaxation of the stack in our DFT code, 16 runs (193 atoms): 72 to 167 s each on 16 vCPUs (AMD EPYC, Intel Xeon)."]}